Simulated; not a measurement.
{"film": "amorphous Al–Sn–Zn oxide (Al:Sn:Zn = 1:2:4)", "defect": "an oxygen vacancy", "series": "Oxygen vacancies in amorphous Al–Sn–Zn oxide (Al:Sn:Zn = 1:2:4), from site to site", "method": "Plane-wave PAW DFT in our DFT code, at the one k-point (¼, ¼, ¼) and at the film's own fixed lattice. r²SCAN found the structures, with the middle of a smooth cutoff at 330 eV in the searches and then at 540 eV. HSE06, DD-PBE0 and HISS are single points at those structures, at 510 eV. DD-PBE0 has 1/ε∞ = 0.287 of exact exchange, by the film's calculated ε∞, and HISS is a double range-separated hybrid. An even number of electrons was relaxed without spin, and then tested for a lower magnetic state in r²SCAN, but in the hybrids only at saddles with a narrow gap. \"HSE06, relaxed\" is no single point, but has each structure converged again in HSE06. At each charge DFT relaxed starting structures about the site, and for a full shell that stayed there a learned potential proposed more. The lowest form at the site was taken, which needn't be the lowest in the cell. Where hops were searched, it then settled, step by step, into any lower minimum that it reaches with its electrons kept, either over less than 0.2 eV or, if that minimum is no hop away, by a way no higher than its lowest hop. Values are for the settled form unless they say otherwise. A vacancy lies at that O site of the perfect film which is left over when all O are matched to those by the least movement, so it can move while trapped electrons stay on some of the same metals. An ionised one often settles at another site, and its main level then includes that move. Annealing, which wasn't done, would let an ionised one find lower sites and the glass close up further about it, and so raise its levels. Where no other start held two electrons, some moved metals or an O by 1 to 3 Å to make room for them, and how fast such a form arises is unknown. A formation energy has the Fermi level at the conduction edge, counts O from ½O₂ and H from ½H₂ at rest, and has Kumagai and Oba's correction for a charge's images. A level (q/q′) is the Fermi level at which those charges tie. Levels are counted from the same method's conduction edge in the perfect cell, with its atoms at rest, so a negative one is in the gap and a positive one in the band. That edge is at Γ, from a 2×2×2 mesh. Electrons that spread over more than a quarter of the atoms are the band's, and give no value. Atoms' shares and charges, lengths and harmonic wavenumbers are r²SCAN's. A free energy adds the ideal gas and three modes for each atom that comes or goes, and no other change in the film's vibrations or edges. To see whether the glass itself had relaxed, each full shell's form was undone, with any missing O put back in the best of up to 25 holes. A form one hop away wasn't, and may include such a gain. It's the end of one of the lowest few hops, and others may end lower. A metal counts as bonded to O and to H within 2.35 and 2.2 Å for Al, 2.6 and 2.35 Å for Sn and 2.5 and 2.25 Å for Zn. A bond to O is broken or made if it passes that by 0.15 Å on both sides. Coordinates are in Å from the O, the vacant site, the H or the middle of two H.", "film's_making": "The film is modelled by 6 cubic and periodic cells of 165 atoms, with no surface and no hydrogen of their own. They're fully oxidised (Al at +3, Sn at +4, Zn at +2), so no cation dopes them, and they have no carriers. A learned potential cooled each from a melt, at 30 K/ps from 1,900 to 700 K, at no pressure. Its cations began mixed at random, and cells so small can't show whether they would separate. r²SCAN relaxed the cells to zero pressure, though a cube keeps a shear stress, mostly of 1 to 2 GPa, and aged them: it put a vacancy (neutral, and +2) or a proton at each O, or a hydride beside each metal atom, relaxed, undid that and relaxed again, and kept forms that were over 0.04 eV lower with no O–O or metal–metal bond. A wider search can still find lower ones. A sputtered or ALD film isn't made so, and its structure may differ.", "known_errors": "A random sample of defects was repeated, across some tens of amorphous oxides of In or Sn with various other cations. At the same structures, 34 r²SCAN levels differed in VASP by 0.03 eV, and 70 formation energies by 0.05 (root mean squares; 2 and 4% of the gap). From each method's conduction edge, 136 levels lay on average 0.53 eV higher in r²SCAN than in the RPA with G₀W₀'s edge, and 0.38 higher in HSE06 (20 and 14% of G₀W₀'s gap). DD-PBE0's and HISS's differed from the RPA's by 2 and 4% of it (root mean squares), though their gaps are 19 and 23% wider. None of those was a one-electron level, or that of a hydroxyl's own search. The following tests are of the same methods in amorphous In–Ga–Zn oxides, and not in this film. At 34 sites r²SCAN's search was repeated with twice the effort and another seed. Of their 60 forms, 49 kept their energy within 0.05 eV. Seven came out lower, by up to 0.4 eV (about 30% of r²SCAN's gap), and four higher, by up to 0.75. Forms in five compositions were relaxed again in cells eight times as large, in r²SCAN at the lower cutoff and with no new search. Some bare vacancies then gave their electrons to the band, and fell by 0.4 to 1.5 eV (30% of r²SCAN's gap or more), so the small cell can hold forms that a film wouldn't. They were all three neutral ones whose filled level lay within 0.3 eV of the conduction edge, three of 13 from there to 0.7, and seven of nine at +1 within 0.6, but none of 13 deeper forms. With electrons kept at the defect, 39 levels moved by 0.05 eV (root mean square; 4% of that gap), and 81 formation energies by 0.06, but 20 others, in which more than five atoms move over 0.5 Å, by 0.18 (15%). Where the ionised vacancy barely stays at its site, how far it settles depends on the search. ", "lab_check": "Nothing that this method gives for defects in this film has been checked against measurements. Against six measured amorphous oxides with Sn or Mg, HSE06's gaps were on average 31% too narrow, and HISS's and DD-PBE0's 12 and 15% off (root mean squares). What follows is of the same method in oxides of In, Ga and Zn alone. We found no measured thermodynamic level or formation energy of this defect in an amorphous film, so those and their trends with composition are unchecked. In crystalline ZnO, each method makes the vacancy deep, with no stable +1 charge, as is observed. Its filled level's depth there was 32% (1.0 eV) less than its absorption peak's energy in HSE06, which misses our bar of 0.8 eV, and 9 to 11% less in DD-PBE0 and HISS. With no bar set, 53 neutral vacancies' filled levels in amorphous InGaZnO₄ were compared with the mean optical depths of states in two sorts of transistor, which were put down to vacancies only by comparison with DFT. On average HSE06's were 17 and 31% too shallow, DD-PBE0's 36 and 13% too deep, and HISS's within 15%. HSE06's gap of amorphous InGaZnO₄ is 21% under measured ones, and DD-PBE0's and HISS's are 8 to 9% over.", "cell": {"atoms": "Al10 Sn20 Zn40 O95", "side_Å": 12.63, "film's_density_g/cm³": 5.56}, "site": "cell 1, site 97 (AlSnZn), an O that was chosen at random, apart from its cell's others", "that_O_in_the_perfect_film": {"its_metals_(and_how_many_O_each_has)": "Al at 1.76 Å (4 O), Zn at 2.03 Å (5 O), Sn at 2.04 Å (6 O)", "Bader_charge_e": -1.46, "electron's_potential_energy_over_the_mean_at_O_eV": -0.04, "atoms_within_3.5_Å_xyz": "O 0.00 0.00 0.00; Al 1.54 -0.24 0.82; Zn -1.20 1.39 0.86; Sn -0.91 -1.77 0.45; O 1.18 -1.92 1.34; O -2.12 -0.42 1.55; O -1.69 1.83 -1.16; O 1.65 0.89 2.11; Zn 0.13 2.53 -1.31; O -2.28 -1.52 -1.09; O 2.95 0.08 -0.13; O 0.29 -2.86 -0.81; O 0.26 2.89 0.69; Zn -1.99 0.17 -2.31; O 1.83 1.90 -1.93; Zn 1.28 0.46 -3.12"}, "cell's_gap_eV": {"r²SCAN": 1.53, "HSE06": 2.68, "DD-PBE0": 3.75, "HISS": 3.61, "HSE06, relaxed": 2.73}, "calculated_static_permittivity_in_the_correction": 12.4, "charges": [{"charge": "+2", "starting_structures": "27, of which 2 went to another place or bonding", "film's_change": {"furthest_move": "O by 1.83 Å", "move_over_0.5_Å": "10 O, 3 Zn and 1 Al", "bonds_broken": "2 Sn–O and 10 Zn–O", "bonds_made": "1 Al–O, 2 Sn–O and 7 Zn–O"}, "atoms_within_3.5_Å_xyz": "O 0.84 1.11 1.47; Zn -1.03 1.59 0.96; Sn -0.98 -1.97 0.43; Al 1.86 -0.28 1.29; O 0.94 -1.81 1.08; O -1.87 -0.37 1.40; O -1.59 1.71 -1.09; O -2.23 -1.57 -1.11; O 2.98 0.05 -0.02; Zn 0.13 2.68 -1.34; O 1.75 1.77 -1.79; Zn -1.98 0.10 -2.34; O 0.18 -3.04 -0.86; Zn 1.30 0.38 -3.02; O 0.23 3.34 0.49", "formation_energy_eV": {"r²SCAN": 3.43, "HSE06": 3.58, "DD-PBE0": 4.51, "HISS": 4.44, "HSE06, relaxed": 3.68}, "of_which_the_images'_correction_in_r²SCAN_eV": 0.27, "a_lower_form_one_hop_away": {"hop": "the vacancy moves", "barrier_in_r²SCAN_eV": 1.45, "formation_energy_eV": {"r²SCAN": 2.95, "HSE06": 3.11, "DD-PBE0": 4.05, "HISS": 4.02, "HSE06, relaxed": 3.2}}}, {"charge": "+1", "starting_structures": "5, of which 1 gave electrons to the conduction band", "trapped_electrons": {"of_the_highest_filled_level": "Sn with 5 O has 27% (and gains 0.44 e)"}, "film's_change": {"furthest_move": "O by 1.73 Å", "move_over_0.5_Å": "5 O, 3 Zn and 1 Al", "bonds_broken": "2 Sn–O and 5 Zn–O", "bonds_made": "1 Al–O, 1 Sn–O and 4 Zn–O"}, "trapped_electrons'_Kohn–Sham_level_eV": {"r²SCAN": -0.2, "HSE06": -0.63, "DD-PBE0": -1.52, "HISS": -1.07, "HSE06, relaxed": -0.92}, "formation_energy_eV": {"r²SCAN": 4.01, "HSE06": 4.03, "DD-PBE0": 4.57, "HISS": 4.79, "HSE06, relaxed": 4.08}, "of_which_the_images'_correction_in_r²SCAN_eV": 0.05}, {"charge": "0", "starting_structures": "37, of which 1 gave electrons to the conduction band", "trapped_electrons": {"of_the_highest_filled_level": "Sn with 5 O has 32% (and gains 1.01 e), Zn with 4 O has 6% (and gains 0.10 e)", "closest_of_those_metals": "Sn–Zn at 3.00 Å, against 3.20 in the perfect film"}, "film's_change": {"furthest_move": "O by 1.56 Å", "move_over_0.5_Å": "3 O, 1 Al and 1 Zn", "bonds_broken": "2 Zn–O", "bonds_made": "1 Al–O, 1 Sn–O and 2 Zn–O"}, "atoms_within_3.5_Å_xyz": "Sn -0.67 -1.54 0.30; Zn -1.27 1.31 1.01; O -1.68 1.74 -1.08; O 1.33 -2.08 1.25; Zn 0.09 2.50 -1.23; O 0.23 2.67 0.82; Al 2.34 -0.64 1.44; O -2.39 -0.21 1.59; O 2.96 0.02 -0.05; O -2.30 -1.52 -1.21; O 1.82 0.78 2.31; O 0.37 -2.91 -0.94; Zn -2.05 0.14 -2.36; O 1.76 1.84 -1.84; Zn 1.23 0.48 -3.11", "trapped_electrons'_Kohn–Sham_level_eV": {"r²SCAN": -0.78, "HSE06": -1.42, "DD-PBE0": -2.36, "HISS": -1.94, "HSE06, relaxed": -1.48}, "formation_energy_eV": {"r²SCAN": 4.15, "HSE06": 3.91, "DD-PBE0": 3.97, "HISS": 4.26, "HSE06, relaxed": 3.91}, "a_lower_form_one_hop_away": {"hop": "the vacancy moves", "barrier_in_r²SCAN_eV": 1.26, "formation_energy_eV": {"r²SCAN": 3.63, "HSE06": 3.34, "DD-PBE0": 3.36, "HISS": 3.55}}}], "level_(+2/0)_from_the_conduction_edge_eV": {"r²SCAN": 0.36, "HSE06": 0.17, "DD-PBE0": -0.27, "HISS": -0.09, "HSE06, relaxed": 0.12}, "that_level_with_the_lower_forms_one_hop_away_eV": {"r²SCAN": 0.34, "HSE06": 0.11, "DD-PBE0": -0.34, "HISS": -0.23}, "stable_charge_at_the_conduction_edge,_before_any_hop": {"r²SCAN": "+2", "HSE06": "+2", "DD-PBE0": "0", "HISS": "0", "HSE06, relaxed": "+2"}, "those_methods_agree_on_it": false, "levels_with_every_charge_at_the_chosen_site_eV": {"(+2/+1)": {"r²SCAN": 0.58, "HSE06": 0.46, "DD-PBE0": 0.06, "HISS": 0.35, "HSE06, relaxed": 0.4}, "(+1/0)": {"r²SCAN": 0.14, "HSE06": -0.12, "DD-PBE0": -0.6, "HISS": -0.53, "HSE06, relaxed": -0.17}}, "correlation_energy_U_there,_the_second_electron's_level_less_the_first's_eV": {"r²SCAN": -0.45, "HSE06": -0.58, "DD-PBE0": -0.66, "HISS": -0.89, "HSE06, relaxed": -0.56}, "notes": ["At charge +2, the film doesn't go back once the defect is undone, but in r²SCAN stays 0.67 eV over where it began.", "At charge +1, in r²SCAN, the highest filled level lies over the conduction edge or within 0.6 eV of it, so in a larger cell the band may take its electrons."], "note_on_the_runs": "A run of rough relaxations has up to four, with the time of all and the steps of the longest.", "run_times": ["rough r²SCAN relaxations of a search, in our DFT code, 44 runs (164 to 165 atoms): 58 to 2,997 s each on 4 vCPUs (AMD EPYC, Intel Xeon).", "relaxations with a learned potential, and not DFT, 2 runs (164 atoms): 5 to 6 s each on one shared H100.", "r²SCAN relaxation and single point, in our DFT code, 5 runs (164 to 165 atoms): 167 to 655 s each on 8 vCPUs (AMD EPYC, Intel Xeon).", "single points in HSE06, DD-PBE0, HISS, with the search for lower states, in our DFT code, 3 runs (164 atoms): 38 to 126 s each on one H100.", "HSE06 relaxation and single point, in our DFT code, 3 runs (164 atoms): 27 to 63 s each on one H100.", "the molecule O₂ in each method, in our DFT code (2 atoms): 88 s on one H200.", "r²SCAN force constants by finite differences, in our DFT code (165 atoms): 434 s on 8 vCPUs (Intel Xeon).", "single points in HSE06, DD-PBE0, HISS, with the search for lower states, in our DFT code (165 atoms): 1,815 s on 16 vCPUs (Intel Xeon).", "HSE06 relaxation and single point, in our DFT code (165 atoms): 340 s on 16 vCPUs (AMD EPYC).", "single points in r²SCAN, HSE06, DD-PBE0, HISS, with the search for lower states, in our DFT code (165 atoms): 2,379 s on 32 vCPUs (AMD EPYC).", "single points in HSE06, with the search for lower states, in our DFT code (165 atoms): 39 s on one H100."]}